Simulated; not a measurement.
{"formula": "Ba2Rh4InSb3", "space_group": "P-4m2", "property": "orbital make-up of the electronic states", "method": {"name": "r²SCAN, with Löwdin's projections of the states", "program": "our DFT code", "known_error": "In our tests on 61 crystals, our DFT code and VASP agreed within 0.05 eV on a centre and 1 point on a share nine times in ten, but another choice of orbitals often changes a share by 10 to 60% of itself, and typically moves a centre by 0.1 eV, or by 0.3 for an early metal's d and 0.7 for a metal's p."}, "notes": ["Our DFT code projects the states on free atoms' orbitals, made orthogonal by Löwdin's method, and our own script averages over energy, so counts and shares are approximate.", "A shell's centre is the mean energy of the middle 80% of its filled states, over all its element's atoms, and its marks are the means around their 10% and 90% points. Its count includes its share of the bonds, so a formally empty shell has one too.", "Energies are from the Fermi level, and states are counted down to −12 eV, or −17 for Ba 5p, In 5s, In 5p, Sb 5s and Sb 5p. A shell may have gaps between its marks, so its centre is a mean and needn't be a level. Weight in a distant band can pull a mark far out, and the centre too.", "Densities of states are of both spins, and are converged to about 5%, except beside narrow peaks and in dips. Those at the Fermi level are averaged over about 0.1 eV, so beside a steep edge they take in its tail.", "The rest of the states lies in shells that aren't named, such as most elements' outer s, or in no orbital, as between the atoms. Most metals' empty p shells aren't projected on, so their neighbours' counts and shares take in part of that weight.", "The empty d shell of Ba is projected on for the shares, and not for the counts.", "The d shell of Ba is wide enough to take in part of the neighbours' states, so its weight at the Fermi level can be too high.", "These states are calculated without spin–orbit coupling, which would split Ba 5p, In 5p and Sb 5p.", "The remaining notes are on the crystal's structure and ground state.", "The magnetic orders were compared without spin–orbit coupling, which is strong on Rh, and can change which is lowest."], "caution": "The crystal's structure or ground state is in some doubt; see the notes after the results.", "structure": {"cell": {"a": 4.639, "c": 10.754}, "sites": [["Ba", "2g", 0, 0.5, 0.2481], ["Rh", "1a", 0, 0, 0], ["Rh", "1b", 0.5, 0.5, 0], ["Rh", "2g", 0, 0.5, 0.6276], ["In", "1c", 0.5, 0.5, 0.5], ["Sb", "1d", 0, 0, 0.5], ["Sb", "2g", 0, 0.5, 0.8758]], "relaxed_in": "r²SCAN", "starting_structure": "a calculated one from the Alexandria database"}, "values": {"filled_shells": {"Ba 5p": {"electrons_per_atom": 6.0, "centre_eV": -13.31, "lower_mark_eV": -13.5, "upper_mark_eV": -12.1}, "Rh 4d": {"electrons_per_atom": 8.6, "centre_eV": -2.29, "lower_mark_eV": -4.1, "upper_mark_eV": -1.0}, "In 5s": {"electrons_per_atom": 1.3, "centre_eV": -5.76, "lower_mark_eV": -7.6, "upper_mark_eV": -1.8}, "In 5p": {"electrons_per_atom": 2.0, "centre_eV": null, "lower_mark_eV": null, "upper_mark_eV": -0.5}, "Sb 5s": {"electrons_per_atom": 1.6, "centre_eV": -9.88, "lower_mark_eV": -10.7, "upper_mark_eV": -6.0}, "Sb 5p": {"electrons_per_atom": 3.6, "centre_eV": -3.45, "lower_mark_eV": -5.2, "upper_mark_eV": -0.7}}, "states_at_the_fermi_level_per_eV_per_atom": 0.65, "mean_states_per_eV_per_atom_in_ranges_from_the_fermi_level": {"−1.5 to 0 eV": 0.66, "−0.3 to 0 eV": 0.67, "0 to 0.3 eV": 0.67, "0 to 1.5 eV": 0.51}, "shares_at_the_fermi_level_percent": {"Rh 4d": 43, "Sb 5p": 22, "Ba 5d": 16, "In 5p": 9, "Sb 5s": 2, "In 5s": 1, "the rest": 7}, "states_at_the_fermi_level_per_eV_per_atom_of_its_element": {"Ba 5d": 0.52, "Rh 4d": 0.69, "In 5s": 0.065, "In 5p": 0.57, "Sb 5s": 0.042, "Sb 5p": 0.48}}, "ground_state": {"method": "r²SCAN", "program": "our DFT code", "energy_above_hull_meV_per_atom": 53, "magnetic_order": "antiferromagnetic", "kind_of_order_is_decided_in_this_method": false}, "notes_on_the_results": {"notes": ["Part of In 5p lies far down, among the s bands, which pull its lower mark down to −9.7 eV, and can pull its centre too, which comes out at −3.26 eV, so neither is given as a value.", "Within 1.5 eV of the Fermi level the density of states, per eV and atom and averaged over about 0.1 eV, is highest (1.01) at the lower end of that range. Within 1.5 eV of the Fermi level it is lowest (0.37) at the upper end of that range.", "The remaining notes are on the crystal's structure and ground state.", "The magnetic order is undecided, since the lowest states are too close to rank with confidence. DFT often gives a metal weak moments that the real one lacks, so this one's may not be real."]}, "run_times": {"this_property": ["Our DFT code, r²SCAN single point with density of states, 2 runs (20 atoms, 192 k-points, 588-point k-mesh for the density of states, spin-polarised): 2.3 to 2.5 min each on 16 vCPUs (AMD EPYC).", "Of these, the runs added for the analysis of the shells (methods run: r²SCAN) used 37 vCPU-minutes.", "Of these, the runs added for the analysis of the Fermi level (methods run: r²SCAN) used 41 vCPU-minutes.", "A calculation may also rest on runs that weren't added for it."]}}